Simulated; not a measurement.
{"material": "amorphous SiO₂/largely crystalline HfO₂ with an oxide layer of V", "family": "dipole layers between amorphous silica and largely crystalline hafnia", "design": {"dopant": "V", "codopant": null, "share": 50}, "added_cations_1e14_per_cm2": {"V": 7.26}, "method": "Learned potentials made this structure. NEP89 quenched the two films, and PET-MAD relaxed them, and then, with every mass set to 25 u, melted the middle of the stack at 5000 K, held it at 3200 K for 4.5 ps, cooled it to 1400 K in 9 ps and then to 100 K, and relaxed it. r²SCAN at 500 eV (PAW, Γ point, dipole correction) then relaxed it for up to 12 steps, towards 0.12 eV/Å. Atoms tagged 0 stayed where the potentials put them, and those tagged 2 moved as one body. The undoped stacks' and crystalline oxides' values were calculated beforehand in the DFT code, with the same PAW files. A threshold shift is the vacuum step of a blank, which is the same stack with a layer of HfO₂, less this stack's.", "check_against_measurements": "This method missed its check: for six elements, differences between mean shifts were 0.32 V off, where 0.25 was allowed and predicting no change gives 0.44. That supports a large change's direction, and not its size. The other quantities are unchecked. No measured shift was compared for V.", "limits": "There is no silicon channel, gate metal or fixed charge, and the layer was put at the interface by hand. The potentials have no explicit long-range electrostatics. PET-MAD's energies favour large dipoles more than r²SCAN's do, so it probably exaggerates differences between layers. The slab's free faces can set its gap. The melt's height is fixed by an assumed volume for each oxide, which the added thickness mostly repeats.", "note": "This is one small glass. Its step scatters from glass to glass by 0.6 to 1.2 V, depending on the layer, so only the mean of many is a prediction. A state's shares are as the DFT code divides it among the atoms, and another division would give other shares.", "zero_of_the_shifts": "The blank only adds HfO₂ to HfO₂, which should shift nothing, yet its vacuum step lies 0.26 ± 0.05 V from that of the stack with no layer, for an unknown cause. So the zero of these shifts is unsure by about that much, and those from the blank were mostly more negative than the measured ones.", "threshold_shift_of_all_cells_V": {"mean": -0.254, "standard_error": 0.067, "cells": 125, "mean_from_the_stack_with_no_layer": 0.003}, "r2SCAN": {"vacuum_step_hafnia_less_silica_eV": -0.439, "slab_gap_eV": 1.141, "highest_filled_state_shares": {"O": 0.94, "Si": 0.0, "Hf": 0.06, "V": 0.0}, "lowest_empty_state_shares": {"O": 0.27, "Si": 0.01, "Hf": 0.01, "V": 0.71}, "threshold_shift_V": -1.15, "largest_force_left_eV_per_angstrom": 0.083, "dopants": {"V": {"effective_coordination_number": 3.75, "oxygen_bond_angstrom": 1.716, "share_of_its_oxygens_on_Si": 0.23, "share_of_its_oxygens_on_Hf": 0.42}}, "Si_O_Si_bridges": 45, "oxygens_on_one_Si": 7, "O_O_bonds": 0}, "structure_from_the_learned_potentials": {"cell_angstrom": [10.5, 10.5, 30.0], "elements": "O Si O O Si O O O O O O O Si Si O O Si Si O O Si O O O O O O Si Si O Si Si O Si Si Si O Si O O O Si Si O O O O O Si Si O O Si Si O O O O O O Si O O O O Si O O O O Si O O O O Hf O O Hf O O O O O O O Hf O O O O O O Hf O O O O Hf O O O Hf Hf O O Hf Hf O O O O O O O O Hf O Hf O Hf Hf O Hf O Hf O Hf O Hf Hf O Hf O O Hf O Hf Hf O O Hf O Hf O V O O O O O O V O V O V O V O O O V O V O V O O O O O", "tags": "1110101000100111000001001001111110110001010111110001001000010100101100101222221122111122212121221122121111222111111212221222212121112121222112111111111111111111111111111111", "positions_angstrom": [[2.214, 5.529, 9.876], [4.973, 9.601, 11.817], [10.348, 1.601, 10.681], [10.174, 3.996, 5.226], [6.256, 1.881, 11.699], [6.128, 1.006, 5.704], [5.733, 1.768, 10.168], [4.032, 7.667, 8.327], [0.287, 7.834, 7.542], [8.171, 8.088, 7.891], [2.244, 10.151, 14.992], [9.475, 1.37, 5.617], [5.433, 10.312, 6.598], [3.073, 4.203, 9.506], [9.861, 8.477, 9.901], [8.683, 10.133, 11.472], [9.619, 8.668, 8.292], [2.504, 10.096, 6.86], [2.319, 4.42, 5.604], [2.261, 8.677, 6.058], [0.765, 8.012, 5.997], [6.764, 7.0, 9.889], [1.303, 0.606, 6.487], [10.314, 9.224, 5.386], [8.31, 7.483, 11.862], [5.412, 8.695, 6.28], [7.575, 3.194, 5.528], [2.4, 6.562, 11.092], [3.608, 10.477, 14.211], [4.357, 4.2, 10.512], [6.779, 7.073, 11.499], [8.819, 1.101, 10.824], [10.163, 4.082, 9.804], [4.936, 7.294, 7.023], [4.851, 4.74, 11.995], [0.614, 3.033, 10.578], [6.409, 2.52, 7.83], [6.594, 1.3, 8.891], [6.242, 6.45, 7.47], [2.069, 2.944, 9.843], [8.523, 5.543, 8.45], [9.353, 8.665, 11.448], [10.264, 0.127, 6.271], [8.111, 1.074, 9.367], [0.77, 3.627, 12.068], [3.696, 9.631, 12.846], [6.246, 5.634, 12.057], [5.841, 8.272, 12.046], [9.132, 2.937, 5.934], [0.816, 5.0, 5.858], [6.099, 10.469, 8.081], [2.456, 8.027, 10.428], [6.217, 2.586, 6.205], [9.75, 4.507, 8.324], [1.372, 6.446, 12.314], [9.269, 3.171, 7.538], [0.504, 5.069, 7.456], [4.152, 6.164, 6.146], [0.719, 6.55, 5.294], [4.46, 9.605, 10.278], [3.755, 4.588, 6.377], [3.762, 6.172, 11.97], [2.544, 9.824, 8.452], [3.454, 4.271, 7.941], [9.187, 2.56, 19.196], [7.463, 6.754, 8.463], [5.6, 3.154, 12.456], [7.872, 2.058, 11.746], [3.888, 0.28, 6.457], [4.923, 3.544, 5.878], [3.396, 8.778, 9.352], [9.679, 10.195, 7.734], [1.344, 1.969, 16.266], [2.741, 2.455, 22.754], [0.015, 2.447, 22.949], [4.145, 7.696, 23.244], [2.773, 0.698, 24.705], [8.025, 0.698, 24.706], [10.453, 4.219, 19.197], [3.692, 9.323, 19.128], [0.009, 5.943, 22.953], [8.019, 4.197, 24.72], [3.222, 0.718, 17.369], [9.29, 4.21, 21.18], [10.352, 2.23, 14.148], [6.702, 7.379, 20.316], [9.392, 4.194, 23.244], [2.769, 4.195, 24.715], [0.334, 0.692, 24.764], [8.776, 5.192, 16.332], [2.732, 5.941, 22.757], [1.178, 0.277, 20.615], [7.982, 5.941, 22.759], [8.091, 5.916, 20.588], [7.992, 2.457, 22.759], [0.016, 9.441, 22.945], [6.837, 4.374, 20.304], [4.002, 7.699, 21.158], [1.483, 2.446, 24.337], [8.022, 7.694, 24.71], [3.841, 4.173, 21.198], [5.58, 7.701, 24.774], [5.034, 7.707, 19.24], [10.292, 0.809, 19.357], [1.476, 7.553, 20.454], [8.996, 0.556, 20.988], [4.145, 4.198, 23.244], [6.734, 2.449, 24.341], [5.262, 9.446, 22.952], [6.337, 4.913, 15.353], [6.201, 9.543, 19.318], [8.903, 9.732, 18.666], [9.07, 7.796, 21.118], [4.887, 10.144, 15.185], [9.442, 6.897, 14.429], [0.33, 7.695, 24.769], [2.706, 5.963, 20.628], [5.585, 0.698, 24.767], [9.397, 7.692, 23.241], [5.578, 4.197, 24.773], [7.857, 9.27, 20.532], [4.151, 0.699, 23.24], [2.77, 7.694, 24.712], [6.729, 5.946, 24.344], [5.266, 2.45, 22.951], [7.746, 2.712, 20.659], [5.258, 5.949, 22.958], [2.43, 9.218, 20.697], [2.739, 9.445, 22.756], [2.683, 2.624, 20.674], [2.545, 6.0, 13.901], [0.691, 10.192, 17.698], [1.482, 9.442, 24.336], [3.808, 6.15, 19.049], [7.991, 9.445, 22.757], [2.549, 3.069, 17.516], [0.328, 4.193, 24.77], [9.402, 0.694, 23.239], [6.732, 9.446, 24.338], [3.855, 2.574, 19.006], [7.052, 7.203, 14.978], [1.478, 5.941, 24.341], [1.314, 4.561, 14.56], [4.878, 0.628, 19.265], [4.044, 4.428, 13.503], [6.18, 0.59, 15.884], [4.179, 6.755, 14.913], [1.408, 4.353, 20.57], [1.27, 2.289, 19.026], [9.278, 5.75, 19.042], [8.882, 4.457, 13.778], [5.792, 1.132, 17.366], [0.042, 3.72, 13.679], [1.387, 4.565, 17.786], [9.114, 10.094, 16.904], [3.796, 0.768, 21.038], [1.825, 0.393, 16.573], [6.373, 1.397, 20.266], [0.001, 8.133, 14.327], [5.819, 0.418, 12.284], [9.266, 1.168, 16.889], [3.994, 3.352, 15.909], [8.106, 5.523, 14.958], [7.492, 9.982, 16.102], [4.683, 2.973, 14.449], [6.189, 2.035, 14.855], [5.68, 6.536, 15.716], [9.976, 9.326, 15.506], [10.457, 8.727, 12.648], [5.653, 7.128, 17.305], [1.504, 7.515, 14.796], [3.718, 1.615, 13.933]]}, "structure_after_r2SCAN": {"cell_angstrom": [10.5, 10.5, 30.0], "elements": "O Si O O Si O O O O O O O Si Si O O Si Si O O Si O O O O O O Si Si O Si Si O Si Si Si O Si O O O Si Si O O O O O Si Si O O Si Si O O O O O O Si O O O O Si O O O O Si O O O O Hf O O Hf O O O O O O O Hf O O O O O O Hf O O O O Hf O O O Hf Hf O O Hf Hf O O O O O O O O Hf O Hf O Hf Hf O Hf O Hf O Hf O Hf Hf O Hf O O Hf O Hf Hf O O Hf O Hf O V O O O O O O V O V O V O V O O O V O V O V O O O O O", "tags": "1110101000100111000001001001111110110001010111110001001000010100101100101222221122111122212121221122121111222111111212221222212121112121222112111111111111111111111111111111", "positions_angstrom": [[2.204, 5.521, 9.88], [4.977, 9.558, 11.81], [10.338, 1.596, 10.698], [10.174, 3.996, 5.226], [6.243, 1.85, 11.694], [6.128, 1.006, 5.704], [5.725, 1.751, 10.163], [4.032, 7.667, 8.327], [0.287, 7.834, 7.542], [8.171, 8.088, 7.891], [2.164, 10.168, 14.897], [9.475, 1.37, 5.617], [5.433, 10.312, 6.598], [3.059, 4.196, 9.504], [9.872, 8.479, 9.895], [8.654, 10.113, 11.452], [9.619, 8.668, 8.292], [2.504, 10.096, 6.86], [2.319, 4.42, 5.604], [2.261, 8.677, 6.058], [0.765, 8.012, 5.997], [6.768, 6.996, 9.889], [1.303, 0.606, 6.487], [10.314, 9.224, 5.386], [8.342, 7.46, 11.848], [5.412, 8.695, 6.28], [7.575, 3.194, 5.528], [2.402, 6.563, 11.088], [3.563, 10.421, 14.162], [4.348, 4.188, 10.502], [6.805, 7.053, 11.499], [8.81, 1.089, 10.829], [10.149, 4.074, 9.802], [4.936, 7.294, 7.023], [4.846, 4.745, 11.976], [0.599, 3.032, 10.586], [6.409, 2.52, 7.83], [6.594, 1.3, 8.891], [6.242, 6.45, 7.47], [2.052, 2.94, 9.843], [8.523, 5.543, 8.45], [9.365, 8.662, 11.441], [10.264, 0.127, 6.271], [8.112, 1.084, 9.367], [0.738, 3.66, 12.06], [3.689, 9.543, 12.82], [6.26, 5.614, 12.049], [5.872, 8.252, 12.047], [9.132, 2.937, 5.934], [0.816, 5.0, 5.858], [6.099, 10.469, 8.081], [2.443, 8.024, 10.415], [6.217, 2.586, 6.205], [9.75, 4.507, 8.324], [1.382, 6.447, 12.313], [9.269, 3.171, 7.538], [0.504, 5.069, 7.456], [4.152, 6.164, 6.146], [0.719, 6.55, 5.294], [4.477, 9.569, 10.27], [3.755, 4.588, 6.377], [3.778, 6.179, 11.944], [2.544, 9.824, 8.452], [3.454, 4.271, 7.941], [9.244, 2.725, 19.132], [7.463, 6.754, 8.463], [5.579, 3.13, 12.437], [7.857, 2.031, 11.758], [3.888, 0.28, 6.457], [4.923, 3.544, 5.878], [3.391, 8.772, 9.349], [9.679, 10.195, 7.734], [1.245, 2.029, 16.197], [2.843, 2.636, 22.739], [0.118, 2.628, 22.933], [4.248, 7.877, 23.229], [2.876, 0.879, 24.69], [8.127, 0.88, 24.69], [10.537, 4.366, 19.165], [3.768, 9.507, 19.077], [0.111, 6.124, 22.938], [8.121, 4.378, 24.704], [3.11, 0.769, 17.259], [9.439, 4.375, 21.142], [10.298, 2.294, 14.125], [6.867, 7.536, 20.173], [9.494, 4.375, 23.229], [2.872, 4.376, 24.699], [0.437, 0.873, 24.748], [8.909, 5.469, 16.359], [2.835, 6.122, 22.742], [1.203, 0.341, 20.548], [8.085, 6.122, 22.743], [8.236, 6.098, 20.561], [8.094, 2.638, 22.743], [0.118, 9.622, 22.93], [6.962, 4.584, 20.323], [4.146, 7.885, 21.127], [1.585, 2.627, 24.321], [8.124, 7.875, 24.694], [3.972, 4.346, 21.158], [5.683, 7.882, 24.759], [5.131, 7.914, 19.208], [10.327, 0.961, 19.345], [1.606, 7.714, 20.432], [9.049, 0.748, 20.966], [4.248, 4.379, 23.228], [6.836, 2.63, 24.326], [5.364, 9.627, 22.937], [6.441, 5.081, 15.558], [6.252, 9.765, 19.475], [8.866, 9.921, 18.631], [9.188, 7.968, 21.11], [4.838, 10.106, 15.143], [9.456, 7.043, 14.394], [0.433, 7.876, 24.754], [2.85, 6.154, 20.602], [5.687, 0.879, 24.751], [9.499, 7.873, 23.226], [5.68, 4.378, 24.758], [7.947, 9.421, 20.565], [4.253, 0.88, 23.225], [2.872, 7.875, 24.696], [6.831, 6.128, 24.329], [5.369, 2.631, 22.936], [7.85, 2.91, 20.643], [5.361, 6.13, 22.942], [2.536, 9.385, 20.677], [2.842, 9.626, 22.74], [2.801, 2.844, 20.647], [2.549, 6.025, 13.912], [0.589, 10.307, 17.652], [1.584, 9.623, 24.321], [3.931, 6.352, 19.005], [8.094, 9.626, 22.742], [2.515, 3.091, 17.442], [0.43, 4.374, 24.755], [9.504, 0.875, 23.224], [6.834, 9.627, 24.323], [3.876, 2.692, 18.914], [7.056, 7.303, 14.84], [1.58, 6.122, 24.325], [1.344, 4.562, 14.557], [4.947, 0.823, 19.284], [4.031, 4.415, 13.464], [6.151, 0.558, 15.812], [4.206, 6.746, 14.898], [1.555, 4.552, 20.481], [1.311, 2.414, 19.034], [9.412, 5.922, 18.999], [8.896, 4.557, 13.847], [5.75, 1.108, 17.282], [0.029, 3.783, 13.682], [1.43, 4.632, 17.677], [9.129, 10.225, 16.89], [3.858, 0.951, 21.021], [1.721, 0.449, 16.469], [6.408, 1.717, 20.178], [0.046, 8.245, 14.314], [5.795, 0.393, 12.276], [9.179, 1.3, 16.785], [3.962, 3.281, 15.802], [8.156, 5.675, 15.005], [7.494, 10.021, 16.013], [4.615, 2.887, 14.337], [6.127, 2.009, 14.764], [5.725, 6.685, 15.701], [10.018, 9.45, 15.469], [10.494, 8.778, 12.61], [5.712, 7.441, 17.216], [1.527, 7.546, 14.779], [3.644, 1.551, 13.816]]}, "run_times": ["melt and quench of 2 cells with the learned potential PET-MAD, 64 runs (172 atoms): 2,081 to 5,936 s each on 4 vCPUs (AMD EPYC, Intel Xeon).", "r²SCAN relaxation, 128 runs (172 atoms): 104 to 733 s each on 16 vCPUs (AMD EPYC, Intel Xeon).", "HSE06 single point, 4 runs (172 atoms): 557 to 805 s each on 16 vCPUs (AMD EPYC)."]}